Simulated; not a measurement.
{"formula": "Cu2InAlSe2S2", "space_group": "P1", "property": "spin–orbit splittings at the band edges", "method": {"name": "r²SCAN with spin–orbit coupling", "program": "dft", "known_error": "In our tests on 11 semiconductors with no atom heavier than tellurium, r²SCAN's split-off energies were typically 5% under the measured ones (in Carrier and Wei, arXiv:cond-mat/0403409), while its gaps are usually too narrow, and its spin splittings have had only one test against measurement (Sakano et al., arXiv:1205.3005)."}, "notes": ["The bands, and so the gap, were made self-consistent with spin–orbit coupling, with no atom moved.", "Coordinates of k are in the reciprocal axes of the conventional cell.", "The remaining notes are on the crystal's structure and ground state.", "r²SCAN puts Cu's and Ag's filled d levels too high, so such a compound's gap is typically 0.6 to 1.1 eV too narrow, and can close."], "caution": "Some of these results are doubtful; see the notes after them.", "values": {"r²SCAN_gap_without_the_coupling_eV": 0.92, "r²SCAN_gap_with_the_coupling_eV": 0.91, "valence_top_at": "near k = (0.03, 0, −0.04)", "conduction_bottom_at": "Γ", "valence_spin_splitting_meV": 6, "valence_spin_splitting_coefficient_α_eV_Å": 0.14, "conduction_spin_splitting_meV": 0, "conduction_spin_splitting_coefficient_α_eV_Å": 0.18}, "structure": {"cell": {"a": 5.549, "b": 5.551, "c": 6.771, "alpha": 114.16, "beta": 113.85, "gamma": 89.99}, "sites": [["Cu", "1a", 0, 0, 0], ["Cu", "1a", 0.2832, 0.7797, 0.4997], ["In", "1a", 0.7431, 0.2795, 0.4994], ["Al", "1a", 0.5016, 0.5426, 0.9993], ["Se", "1a", 0.1521, 0.1461, 0.7635], ["Se", "1a", 0.8877, 0.4157, 0.2354], ["S", "1a", 0.3633, 0.8808, 0.2343], ["S", "1a", 0.6178, 0.6704, 0.7644]], "relaxed_in": "r²SCAN", "starting_structure": "a calculated one from the Open Quantum Materials Database"}, "ground_state": {"method": "r²SCAN", "program": "dft", "energy_above_hull_meV_per_atom": 42, "magnetic_order": "none"}, "notes_on_the_results": {"notes": ["r²SCAN's gap with the coupling, 0.91 eV, is well under HSE06's with spin–orbit coupling, 1.72, which can make the spin splittings many times too large.", "Without the coupling, the valence edge at Γ has three levels within 137 meV. With it, the second pair of levels there lies 90 meV lower than the first, and the third 142 meV lower. The closest fit to one threefold level has a split-off energy of 33 meV. That doesn't count as a value, since unrelated levels can fit so small an energy by chance.", "Without the coupling, the conduction edge isn't a threefold level that lies clear of the other bands, so it gets no split-off energy.", "Spins at the valence edge: the band's two branches lie 5.5 meV apart. The edge lies 0.046 Å⁻¹ from Γ, where time reversal makes them meet, and 2.4 meV higher than the band there. Near Γ they part by 2αk, with a linear coefficient α of 0.14 eV Å along [2 1 2], 0.07 along [3 1 −2], and next to nothing at right angles to both. The edge's offset is partly in a direction with less splitting, and parts the levels only as 0.024 Å⁻¹ would at the largest α. The spins mix Rashba's pattern with Dresselhaus's. Their component along any one axis makes up at most 77% of their squared length, with each direction of k weighted by its splitting squared. Rashba's pattern makes up 37% of the spins' squared length, with the same weights.", "Spins at the conduction edge: the band's two branches lie within 1 meV of each other. Near Γ they part by 2αk, with a linear coefficient α of 0.18 eV Å roughly along [2 1 3], 0.15 roughly along [1 2 0], and next to nothing at right angles to both. The spins circle round the point at right angles to k, in Rashba's pattern. Their component along any one axis makes up at most 59% of their squared length, with each direction of k weighted by its splitting squared. Rashba's pattern makes up 96% of the spins' squared length, with the same weights."]}, "run_times": {"this_property": ["r²SCAN+SOC single point with band energies (8 atoms, 100 k-points, with a search for the band edges over many further k-points): 46 s on 16 vCPUs (AMD EPYC)."]}}